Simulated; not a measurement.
{"formula": "RbNaFe2Br8", "space_group": "C2/m", "property": "electric field gradients and quadrupole couplings", "method": {"name": "r²SCAN+U+rVV10 (U = 2.5 eV on Fe)", "program": "dft", "known_error": "In our tests on 74 crystals, none a known magnet or with a U, 83 quadrupole couplings lay typically 10% from the measured ones, but small ones can be far off, and in four salts with nearly degenerate d orbitals Fe's Mössbauer splittings were mostly 1.6 to 3 times too large."}, "notes": ["The gradients are for atoms at rest. Vzz is the tensor's principal value of largest size. A coupling is the size of eQVzz/h, for the isotope's tabulated quadrupole moment Q (Stone, IAEA, INDC(NDS)-0833, 2021). A site's number counts its element's sites in the structure's order.", "The gradients are those of the magnetic state, whose order, uneven filling of the orbitals or slight distortion can give a site a gradient or an asymmetry that the structure's symmetry forbids. Where it makes a site's atoms differ, the largest is given. An NQR line leaves out the hyperfine field of that order, which would split it.", "The remaining notes are on the crystal's structure and ground state.", "In our tests on five chlorides and bromides, the gap in r²SCAN with a U was up to 1.5 eV too narrow.", "r²SCAN+U+rVV10 can choose the wrong magnetic order, or give one to a crystal that really has none."], "caution": "Some of these results are doubtful; see the notes after them.", "values": {"sites": {"Rb": {"Vzz_1e21_V_per_m2": -3.62, "asymmetry": 0.87, "isotope": "87Rb", "quadrupole_coupling_size_MHz": 11.7, "highest_NQR_line_MHz": 6.54}, "Na": {"Vzz_1e21_V_per_m2": -0.2, "asymmetry": 0.08, "isotope": "23Na", "quadrupole_coupling_size_MHz": 0.514, "highest_NQR_line_MHz": 0.257}, "Fe": {"Vzz_1e21_V_per_m2": -1.78, "asymmetry": 0.03}, "Br1": {"Vzz_1e21_V_per_m2": 22.4, "asymmetry": 0.2, "Vzz_axis": "towards a neighbouring Fe", "isotope": "79Br", "quadrupole_coupling_size_MHz": 167, "highest_NQR_line_MHz": 84.3}, "Br2": {"Vzz_1e21_V_per_m2": 21.9, "asymmetry": 0.06, "Vzz_axis": "towards a neighbouring Fe", "isotope": "79Br", "quadrupole_coupling_size_MHz": 163, "highest_NQR_line_MHz": 81.7}, "Br3": {"Vzz_1e21_V_per_m2": 22.0, "asymmetry": 0.06, "Vzz_axis": "towards a neighbouring Fe", "isotope": "79Br", "quadrupole_coupling_size_MHz": 164, "highest_NQR_line_MHz": 82.2}}}, "structure": {"cell": {"a": 10.872, "b": 7.713, "c": 9.928, "beta": 99.39}, "sites": [["Rb", "2a", 0, 0, 0], ["Na", "2c", 0, 0, 0.5], ["Fe", "4i", 0.4051, 0, 0.7213], ["Br", "4i", 0.2673, 0, 0.5145], ["Br", "4i", 0.317, 0, 0.922], ["Br", "8j", 0.0363, 0.2538, 0.7249]], "relaxed_in": "r²SCAN+U+rVV10 (U = 2.5 eV on Fe)", "starting_structure": "a calculated one from the Alexandria database"}, "ground_state": {"method": "r²SCAN+U+rVV10", "program": "dft", "energy_above_hull_meV_per_atom": 34, "magnetic_order": "antiferromagnetic"}, "notes_on_the_results": {"notes": ["By Löwdin's projections, Br1's p orbital along the axis of Vzz holds 1.72 electrons, and the two across it 1.90 each on average; Br2's p orbital along the axis of Vzz holds 1.72 electrons, and the two across it 1.91 each on average; Br3's p orbital along the axis of Vzz holds 1.73 electrons, and the two across it 1.92 each on average. These counts move charge from anions to cations, so they compare only between sites with like neighbours, and to about 0.03 electron. In our tests an imbalance of under 0.2 electron followed the gradient poorly.", "Where the asymmetry is near 1, Vzz's sign and axis say little."]}, "run_times": {"this_property": ["r²SCAN+U+rVV10 single point with electric field gradients (24 atoms, 64 k-points, spin-polarised): 1.9 min on 16 vCPUs (Intel Xeon).", "r²SCAN+U+rVV10 single point (24 atoms, 64 k-points, spin-polarised): 71 s on 16 vCPUs (AMD EPYC).", "Together these used 50 vCPU-minutes."]}}